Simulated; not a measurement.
{"fragment": "AlH2(CH3)", "formula": "AlCH5", "face": "RuAl(100)", "about": "Part of a network of reactions for the thermal atomic layer deposition of RuAl on itself. The slab was cut from the crystal at rev-vdW-DF2's lattice (a = 2.993 Å), and is 8.8 Å thick, with its lowest 57% of atoms held and Al outermost. In rev-vdW-DF2 it had the lowest surface energy of 8 endings of 5 low-index faces that aren't polar, each in its smallest cell, at chemical potentials midway between those of the film's equilibria with its two neighbouring solids. In rev-vdW-DF2's tests of this slab with Cl, CO and an adatom, a finer k-mesh than the energies' moved an energy of adsorption by up to 0.02 eV (0.9%), a wider cell (where the site was the same) by 0.02 eV (0.9%), and more held layers by 0.02 eV (1.2%), where the percentages are of those energies' mean size.", "method": "Plane-wave PAW DFT. rev-vdW-DF2 made the structures and vibrations, from starts that learned potentials proposed, and r²SCAN+rVV10, optB88-vdW and RPBE are single points on those structures. optB88-vdW is close kin to rev-vdW-DF2, so their agreement shows little, and RPBE has no dispersion, so it binds large fragments too weakly. A star marks what is adsorbed. Each fragment is alone in its cell on a clean face, where a film that grows is crowded and rough. Energies are electronic, with no zero-point energy unless they say so. The slab is Al48Ru36, with its lowest 48 atoms held, in a cell of 1.07 nm² by 25 Å, with a dipole correction. Its k-mesh is 2×2 shifted for structures and 3×3 for energies, which are extrapolated from a Gaussian smearing of 0.2 eV. Each energy had a search for lower electronic states. rev-vdW-DF2's also tested for a magnet, and the other methods have spin only where it found one. Free molecules and solids were relaxed in rev-vdW-DF2 too, in cells and meshes of their own, and each method has one cutoff for them and the slab. Atoms count as bonded within 1.22 times the sum of their covalent radii plus 0.1 Å, and hollows of different stacking aren't told apart. Wavenumbers are with the slab held still, so by the reduced mass the stretch of a bond to one of its atoms is too low, by up to about half where that atom is much the lighter.", "search": "The learned potential PET-MAD relaxed 40 starts, which were made by docking it at random sites. It then tried 16 changes to the lowest. Another learned potential relaxed 96 more starts. DFT relaxed 3 of the proposed structures.", "known_errors": ["Against 9 binding energies of H, O and small molecules on Ru, Rh and Ir, derived from measurements, the mean absolute error was 0.33 eV (29% of the mean size) in rev-vdW-DF2, 0.49 (43%) in r²SCAN+rVV10, 0.33 (29%) in optB88-vdW and 0.29 (25%) in RPBE. In rev-vdW-DF2, all of them were too strong. RPBE's error is mostly that of NH₃ and two alkanes, which it binds too weakly or not at all. In rev-vdW-DF2, 7 differences between them of over 0.2 eV (0.61 on average) were 25% off, and 100% had the right sign. So rev-vdW-DF2 missed our pass mark (0.2 eV and 25%, with differences under 50% off and 85% right in sign). Trends between faces are barely tested. No measured case had a halogen, a precursor or a large ligand, or was on Mo or a compound.", "In all 26 whole reactions that were checked against tabulated enthalpies (of metal halides, carbonyls and RuO₄), all four methods put the way from the gaseous precursor to the film too far uphill, by a mean 1.6 to 1.9 eV a molecule (47% to 57% of the mean size). Their spread doesn't show this error, and how it's shared among the steps is unknown.", "A random 75 early fragments were searched again, about three times as hard and from another seed. In rev-vdW-DF2 that found a state over 0.1 eV lower (3% of a mean formation energy) in 6 of them, by at most 0.8 eV. The larger ones among them had had about 50 to 65 starts on PET-MAD, where later ones have 112."], "first_starts_that_became_something_else_on_PET-MAD": {"AlH(CH3)* + H*": 6, "Al(CH3)* + 2 H*": 1}, "adsorption_energy_eV": {"reaction": "AlH2(CH3)(g) → AlH2(CH3)*", "rev-vdW-DF2": -2.41, "r²SCAN+rVV10": -2.67, "optB88-vdW": -2.39, "RPBE": -1.92, "range": "0.75 eV, 32% of their mean size (0.28 eV without RPBE)", "signs": "agree"}, "formation_energy_eV": {"reaction": "Al(solid) + CH4(g) + 0.5 H2(g) → AlH2(CH3)*", "rev-vdW-DF2": -0.83, "r²SCAN+rVV10": -0.92, "optB88-vdW": -0.98, "RPBE": -0.37, "range": "0.61 eV, 79% of their mean size (0.15 eV without RPBE)", "signs": "agree"}, "desorption": {"about": "Whole, by detailed balance with an ideal gas, assuming that every collision sticks with no barrier, on 15 sites a nm². It may react sooner. The adsorbate's atoms vibrate harmonically on a rigid slab, with imaginary modes and those under 50 cm⁻¹ raised to that, which understates the entropy of what is loosely bound.", "°C": [200, 300, 400], "rev-vdW-DF2_zero_point_change_on_adsorbing_eV": 0.1, "free_energy_of_adsorption_at_10_Pa_eV": {"rev-vdW-DF2": [-1.03, -0.76, -0.49], "r²SCAN+rVV10": [-1.28, -1.01, -0.74], "optB88-vdW": [-1.01, -0.74, -0.47], "RPBE": [-0.53, -0.26, 0.01]}, "log10_rate_constant_per_s": {"rev-vdW-DF2": [-6.9, -2.6, 0.4], "r²SCAN+rVV10": [-9.6, -4.8, -1.5], "optB88-vdW": [-6.7, -2.4, 0.5], "RPBE": [-1.6, 1.8, 4.1], "range": [8.0, 6.6, 5.6], "range_without_RPBE": [2.9, 2.4, 2.0]}}, "in_rev-vdW-DF2": {"bonded": "Al to 4 Al and 1 Ru; H to 1 Al (×2)", "bonds_to_the_slab_Å": {"Al1–Al(s)": [2.6, 2.6, 2.96, 2.96], "Al1–Ru(s)": [2.63], "H6–Al(s)": [1.78], "H7–Al(s)": [1.78]}, "own_bonds_Å": {"Al1–C2": 1.98, "C2–H3": 1.1, "C2–H4": 1.1, "C2–H5": 1.1, "Al1–H6": 1.75, "Al1–H7": 1.75}, "bader_charge_e": -0.4, "bader_charges_e": {"Al1": 2.04, "C2": -0.71, "H3": -0.01, "H4": 0.0, "H5": -0.01, "H6": -0.85, "H7": -0.85}, "work_function_eV": {"clean": 3.36, "with_it": 3.65}, "d_band_centre_of_the_bonded_atoms_when_clean_eV": -1.24, "largest_move_of_a_slab_atom_Å": 0.33, "wavenumbers_cm-1": "77 89 91 204 218 245 569 614 628 642 681 1175 1191 1279 1291 1296 1392 1394 2925 2989 3004", "poses_and_their_eV_above_it_on_the_structures_mesh": [["Al to 4 Al and 1 Ru; H to 1 Al (×2)", 0.0], ["Al to 4 Al and 1 Ru; C to 1 Al; H to 1 Al (×2)", 0.51]], "structure_Å": "Al1 0.00 0.00 1.69; C2 1.02 -0.68 3.23; H3 1.09 -1.78 3.23; H4 0.55 -0.38 4.18; H5 2.06 -0.30 3.24; H6 -0.24 1.72 1.89; H7 -1.68 -0.44 1.89; Ru(s) 0.21 -0.14 -0.93; Al(s) -0.22 2.07 0.14; Al(s) 2.41 0.29 0.00; Al(s) -2.00 -0.59 0.14; Al(s) 0.66 -2.33 0.00"}, "run_times": ["a search for a fragment's poses with the learned potential PET-MAD (91 atoms): 202 s on 16 vCPUs (AMD EPYC).", "relaxations with a learned potential, and not DFT (91 atoms): 8 s on one shared H100.", "rev-vdW-DF2 relaxation of a slab, 4 runs (84 to 91 atoms): 28 to 135 s each on 16 vCPUs (AMD EPYC).", "rev-vdW-DF2 single point on a slab, with a search for lower electronic states, 3 runs (84 to 91 atoms): 19 to 317 s each on 16 vCPUs (AMD EPYC).", "r²SCAN+rVV10 single point on a slab, with a search for lower electronic states, 2 runs (84 to 91 atoms): 89 to 147 s each on 16 vCPUs (AMD EPYC).", "optB88-vdW single point on a slab, with a search for lower electronic states, 2 runs (84 to 91 atoms): 42 to 61 s each on 16 vCPUs (AMD EPYC).", "RPBE single point on a slab, with a search for lower electronic states, 2 runs (84 to 91 atoms): 21 to 44 s each on 16 vCPUs (AMD EPYC).", "rev-vdW-DF2 force constants of an adsorbate by finite differences in the DFT code, 2 runs (91 atoms): 285 to 437 s each on 16 vCPUs (AMD EPYC)."]}